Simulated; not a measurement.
{"formula": "PtPb", "space_group": "P6_3/mmc", "property": "relaxed structure and ground state", "method": {"name": "HSEsol", "program": "dft", "in_general": "The crystal is relaxed with density functional theory in a plane-wave PAW code, using HSEsol, a hybrid of PBEsol with a quarter of exact exchange at short range, with spin. DFT starts from a learned potential's guess (PET-MAD or PET-OMat) where that lies near the starting structure, and from the starting structure too where the guess goes far. A few collinear magnetic orders are tried wherever a moment survives, and the relaxation keeps the starting symmetry unless such an order lowers it. All this is at 0 K, for perfectly ordered crystals, without zero-point energy, spin–orbit coupling, a Hubbard U or long-range dispersion forces. Here r²SCAN relaxes each crystal first and searches its magnetic orders. HSEsol then relaxes it again on a coarser k-mesh, and its energy is corrected to the usual mesh by the change that r²SCAN shows between the two. In HSE06, where we tested it, that leaves an error of about 2 meV per atom in an insulator, and up to 20 in a metal. Where both functionals give a crystal no moments and a gap of over 0.15 eV, and r²SCAN shows that the coarser mesh displaces its structure, that is corrected in the same way.", "caveats": ["HSEsol keeps HSE06's screening length, which HSE06's authors chose partly by its agreement with 13 solids' measured band gaps."]}, "notes": ["HSEsol began from r²SCAN's result, and ran on a coarser k-mesh. Its energy is corrected to the usual mesh by the change that r²SCAN shows between the two, which in a metal leaves it uncertain by 5 to 20 meV per atom."], "structure": {"cell": {"a": 4.252, "c": 5.456}, "sites": [["Pt", "2a", 0, 0, 0], ["Pb", "2c", "1/3", "2/3", 0.25]], "relaxed_in": "HSEsol", "starting_structure": "a calculated one from the Materials Project", "before_relaxation": {"space_group": "P6_3/mmc", "cell": {"a": 4.327, "c": 5.525}, "sites": [["Pt", "2a", 0, 0, 0], ["Pb", "2c", "1/3", "2/3", 0.25]]}}, "values": {"volume_Å3_per_atom": 21.36, "density_g_per_cm3": 15.64, "formation_energy_eV_per_atom": -0.354, "band_gap_eV": 0.0, "magnetic_order": "none"}, "notes_on_the_results": {"notes": ["Relaxed PtPb: space group P6_3/mmc, 4 atoms in the primitive cell, 21.36 Å³ per atom, 15.64 g/cm³", "Neighbours: Pt has 2 Pt at 2.73 Å and 6 Pb at 2.81 Å. Pb has 6 Pt at 2.81 Å. The shortest Pb–Pb distance is 3.67 Å.", "Formation energy: −0.354 eV per atom, from fcc Pt (space group Fm-3m, ferromagnetic in the lowest state that our search found in HSEsol, unlike the real metal) and fcc Pb (space group Fm-3m).", "Magnetism: no moments. No lower state with moments came from a search in r²SCAN, or from a start with high spins in HSEsol.", "r²SCAN had relaxed the crystal to 22.32 Å³ per atom.", "Band gap (HSEsol): none, so it is a metal."]}, "run_times": {"this_calculation": ["r²SCAN single point, 6 runs (4 atoms): from 4 s (448 k-points, spin-polarised, light settings) to 9 s (3,072 k-points) on 4 vCPUs, summing to 32 s.", "r²SCAN relaxation, 2 runs (4 atoms, 4 steps): 5 s (567 k-points) and 9 s (2,700 k-points) on 4 vCPUs (AMD EPYC).", "HSEsol single point, 3 runs (4 atoms, 294 k-points): from 36 s to 60 s (both of those: spin-polarised) on 16 vCPUs, summing to 2.2 min.", "HSEsol relaxation (4 atoms, 294 k-points, 5 steps): 1.7 min on 16 vCPUs (Intel Xeon).", "Together these used 67 vCPU-minutes."]}}